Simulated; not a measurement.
{"formula": "La4CoSi", "space_group": "P-1", "property": "electric field gradients and quadrupole couplings", "method": {"name": "r²SCAN", "program": "dft", "known_error": "In our tests on 74 crystals, none a known magnet or with a U, 83 quadrupole couplings lay typically 10% from the measured ones, but small ones can be far off, and in four salts with nearly degenerate d orbitals Fe's Mössbauer splittings were mostly 1.6 to 3 times too large."}, "notes": ["The gradients are for atoms at rest. Vzz is the tensor's principal value of largest size. A coupling is the size of eQVzz/h, for the isotope's tabulated quadrupole moment Q (Stone, IAEA, INDC(NDS)-0833, 2021). A site's number counts its element's sites in the structure's order.", "The gradients are those of the magnetic state, whose order, uneven filling of the orbitals or slight distortion can give a site a gradient or an asymmetry that the structure's symmetry forbids. Where it makes a site's atoms differ, the largest is given. An NQR line leaves out the hyperfine field of that order, which would split it.", "The remaining notes are on the crystal's structure and ground state.", "r²SCAN puts the magnetic metals Cr, Fe and Co too low in energy beside many of their compounds, so one that has been made can seem unstable, most of all where that element is among its competing phases."], "caution": "Some of these results are doubtful; see the notes after them.", "values": {"sites": {"La1": {"Vzz_1e21_V_per_m2": -9.2, "asymmetry": 0.66, "isotope": "139La", "quadrupole_coupling_size_MHz": 45.8, "highest_NQR_line_MHz": 9.36}, "La2": {"Vzz_1e21_V_per_m2": 10.0, "asymmetry": 0.63, "isotope": "139La", "quadrupole_coupling_size_MHz": 49.8, "highest_NQR_line_MHz": 10.2}, "La3": {"Vzz_1e21_V_per_m2": -13.6, "asymmetry": 0.41, "isotope": "139La", "quadrupole_coupling_size_MHz": 67.9, "highest_NQR_line_MHz": 14.3}, "La4": {"Vzz_1e21_V_per_m2": 9.43, "asymmetry": 0.56, "isotope": "139La", "quadrupole_coupling_size_MHz": 47.0, "highest_NQR_line_MHz": 9.74}, "Co": {"Vzz_1e21_V_per_m2": 10.5, "asymmetry": 0.36, "Vzz_axis": "towards a neighbouring La", "isotope": "59Co", "quadrupole_coupling_size_MHz": 106, "highest_NQR_line_MHz": 22.5}, "Si": {"Vzz_1e21_V_per_m2": 2.03, "asymmetry": 0.41}}}, "structure": {"cell": {"a": 6.418, "b": 7.665, "c": 8.375, "alpha": 112.56, "beta": 104.38, "gamma": 99.57}, "sites": [["La", "2i", 0.0576, 0.2448, 0.3691], ["La", "2i", 0.2166, 0.3183, 0.8811], ["La", "2i", 0.3366, 0.9334, 0.1054], ["La", "2i", 0.372, 0.7239, 0.4105], ["Co", "2i", 0.1589, 0.9946, 0.4449], ["Si", "2i", 0.4095, 0.6276, 0.7515]], "relaxed_in": "r²SCAN", "starting_structure": "a calculated one from the Alexandria database"}, "ground_state": {"method": "r²SCAN", "program": "dft", "energy_above_hull_meV_per_atom": 62, "magnetic_order": "antiferromagnetic", "kind_of_order_is_decided_in_this_method": false}, "notes_on_the_results": {"notes": ["By Löwdin's projections, Co's d orbitals hold 7.93 electrons, and dxy + dx²−y² − (dxz + dyz)/2 − dz² is −0.05, with z along the axis of Vzz. These counts move charge from anions to cations, so they compare only between sites with like neighbours, and to about 0.03 electron. A positive imbalance makes Vzz more positive, but uneven p orbitals, which aren't counted, often outweigh it.", "At La1, La2, La3, La4 and Si, a coarser mesh of k-points may change the gradient by up to a quarter, or by 0.04 × 10²¹ V/m² where it is small.", "The remaining notes are on the crystal's structure and ground state.", "The crystal's relaxation began in space group C2/c with 12 atoms in the primitive cell, and didn't keep that symmetry.", "The magnetic order is undecided, since the lowest states are too close to rank with confidence. DFT often gives a metal weak moments that the real one lacks, so this one's may not be real."]}, "run_times": {"this_property": ["r²SCAN single point with electric field gradients (24 atoms, 315 k-points, spin-polarised): 27 min on 32 vCPUs (AMD EPYC).", "r²SCAN single point with electric field gradients (24 atoms, 144 k-points, spin-polarised): 5.9 min on 16 vCPUs (Intel Xeon).", "r²SCAN single point, with its SCF unconverged (24 atoms, 144 k-points, spin-polarised): 6.7 min on 16 vCPUs (AMD EPYC).", "r²SCAN single point (24 atoms, 144 k-points, spin-polarised): 26 min on 32 vCPUs (Intel Xeon).", "Together these used 32 vCPU-hours."]}}